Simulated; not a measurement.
{"material": "amorphous SiO₂/largely crystalline HfO₂ with an oxide layer of 50% Li and 50% Mg", "family": "dipole layers between amorphous silica and largely crystalline hafnia", "design": {"dopant": "Li", "codopant": "Mg", "share": 50}, "added_cations_1e14_per_cm2": {"Li": 3.63, "Mg": 3.63}, "method": "Learned potentials made this structure. NEP89 quenched the two films, and PET-MAD relaxed them, and then, with every mass set to 25 u, melted the middle of the stack at 5000 K, held it at 3200 K for 4.5 ps, cooled it to 1400 K in 9 ps and then to 100 K, and relaxed it. r²SCAN at 500 eV (PAW, Γ point, dipole correction) then relaxed it for up to 12 steps, towards 0.12 eV/Å. Atoms tagged 0 stayed where the potentials put them, and those tagged 2 moved as one body. The undoped stacks' and crystalline oxides' values were calculated beforehand in the DFT code, with the same PAW files. A threshold shift is the vacuum step of a blank, which is the same stack with a layer of HfO₂, less this stack's.", "check_against_measurements": "This method missed its check: for six elements, differences between mean shifts were 0.32 V off, where 0.25 was allowed and predicting no change gives 0.44. That supports a large change's direction, and not its size. The other quantities are unchecked. No measured shift was compared for Li.", "limits": "There is no silicon channel, gate metal or fixed charge, and the layer was put at the interface by hand. The potentials have no explicit long-range electrostatics. PET-MAD's energies favour large dipoles more than r²SCAN's do, so it probably exaggerates differences between layers. The slab's free faces can set its gap. The melt's height is fixed by an assumed volume for each oxide, which the added thickness mostly repeats.", "note": "This is one small glass. Its step scatters from glass to glass by 0.6 to 1.2 V, depending on the layer, so only the mean of many is a prediction. A state's shares are as the DFT code divides it among the atoms, and another division would give other shares.", "zero_of_the_shifts": "The blank only adds HfO₂ to HfO₂, which should shift nothing, yet its vacuum step lies 0.26 ± 0.05 V from that of the stack with no layer, for an unknown cause. So the zero of these shifts is unsure by about that much, and those from the blank were mostly more negative than the measured ones.", "threshold_shift_of_all_cells_V": {"mean": -0.678, "standard_error": 0.085, "cells": 128, "mean_from_the_stack_with_no_layer": -0.414}, "r2SCAN": {"vacuum_step_hafnia_less_silica_eV": -0.027, "slab_gap_eV": 4.313, "highest_filled_state_shares": {"O": 0.95, "Si": 0.0, "Hf": 0.05, "Mg": 0.0, "Li": 0.0}, "lowest_empty_state_shares": {"O": 0.52, "Si": 0.1, "Hf": 0.35, "Mg": 0.02, "Li": 0.01}, "threshold_shift_V": -1.662, "largest_force_left_eV_per_angstrom": 0.118, "dopants": {"Li": {"effective_coordination_number": 3.16, "oxygen_bond_angstrom": 1.985, "share_of_its_oxygens_on_Si": 0.5, "share_of_its_oxygens_on_Hf": 0.57}, "Mg": {"effective_coordination_number": 4.41, "oxygen_bond_angstrom": 2.017, "share_of_its_oxygens_on_Si": 0.62, "share_of_its_oxygens_on_Hf": 0.56}}, "Si_O_Si_bridges": 40, "oxygens_on_one_Si": 16, "O_O_bonds": 0}, "structure_from_the_learned_potentials": {"cell_angstrom": [10.5, 10.5, 27.0], "elements": "O O O O O O O O O Si O O Si Si O Si Si Si O O O O O O O Si O O O O O Si O O O O O O O O O O Si Si Si O Si O O O Si O O O Si Si O O Si Si Si O Si O Si Si O O Si O Si Si O Hf O O O O O O O Hf Hf O O O Hf Hf O Hf O O O Hf Hf O Hf O O O Hf O O O O O O Hf O O O O Hf O O Hf O Hf Hf O O O O Hf O Hf O O O O O Hf O Hf Hf O Hf Hf O Hf O Hf O O Mg O Li O Mg O Li O O Mg Li Mg O Li", "tags": "10010001001010111010110111011000110111100011001000000010111011111011000022212112122111212112221111111212121121222111112212211211122222122122212211111111111111", "positions_angstrom": [[4.302, 3.001, 8.894], [7.977, 2.748, 6.683], [0.426, 9.484, 7.266], [4.883, 9.712, 12.798], [2.584, 2.646, 5.556], [4.185, 0.449, 6.017], [9.515, 9.741, 5.079], [1.587, 5.521, 9.665], [2.039, 4.202, 7.582], [7.746, 1.691, 7.879], [0.302, 10.449, 11.719], [6.371, 1.012, 7.422], [3.144, 1.77, 9.042], [0.568, 9.525, 5.639], [4.037, 2.132, 17.791], [5.068, 4.44, 9.208], [1.5, 5.476, 11.274], [9.56, 9.828, 8.053], [6.284, 9.536, 10.204], [1.297, 8.131, 5.142], [8.591, 6.375, 9.822], [4.056, 0.52, 9.523], [8.597, 4.931, 5.442], [9.034, 8.27, 11.68], [7.66, 2.266, 9.393], [3.546, 2.545, 13.774], [0.085, 3.268, 6.054], [8.653, 5.496, 12.224], [5.834, 5.15, 13.247], [8.351, 9.051, 7.298], [9.152, 0.88, 7.883], [5.559, 10.349, 6.675], [2.952, 5.922, 11.814], [0.38, 6.642, 11.56], [2.138, 6.81, 7.318], [2.049, 2.096, 10.178], [9.779, 9.26, 9.513], [6.859, 2.071, 11.93], [0.967, 4.101, 11.948], [9.245, 4.48, 8.026], [2.243, 1.184, 7.708], [7.773, 6.522, 7.393], [9.243, 6.672, 11.318], [3.973, 8.533, 12.157], [9.147, 3.828, 6.517], [1.614, 5.299, 5.259], [4.41, 5.229, 12.191], [8.038, 7.598, 5.056], [1.598, 0.23, 5.306], [6.657, 4.666, 8.653], [1.607, 3.85, 6.064], [4.051, 5.562, 8.576], [10.165, 6.702, 6.422], [6.602, 9.758, 5.535], [8.096, 1.914, 10.93], [1.216, 6.734, 5.982], [2.654, 1.404, 13.023], [3.898, 8.595, 10.499], [4.834, 9.61, 9.557], [2.69, 1.112, 6.139], [6.02, 6.712, 13.791], [3.01, 2.663, 15.306], [9.539, 9.701, 11.061], [2.624, 8.658, 13.025], [8.161, 8.84, 14.408], [8.066, 5.465, 8.573], [5.131, 4.761, 10.804], [8.351, 0.288, 10.967], [8.619, 6.443, 6.02], [5.19, 9.317, 7.907], [2.451, 5.576, 8.33], [8.099, 9.102, 5.686], [5.447, 3.864, 20.126], [3.977, 7.365, 21.514], [2.681, 2.118, 21.889], [10.364, 5.371, 14.554], [5.124, 9.114, 21.939], [1.136, 3.847, 16.503], [9.396, 1.783, 16.363], [7.976, 3.866, 19.936], [9.624, 7.261, 17.165], [6.563, 5.614, 20.417], [1.312, 2.117, 20.414], [3.994, 0.08, 16.035], [8.177, 3.286, 14.383], [1.522, 1.888, 18.096], [1.314, 9.116, 20.412], [9.66, 4.107, 13.292], [10.375, 2.114, 21.94], [2.747, 0.3, 17.689], [5.552, 6.76, 15.328], [2.682, 9.119, 21.886], [2.68, 5.62, 21.888], [3.977, 0.364, 21.516], [7.918, 3.158, 16.591], [0.289, 2.346, 13.85], [0.762, 2.018, 15.77], [6.555, 6.177, 17.928], [1.424, 0.119, 16.023], [4.284, 8.28, 17.406], [6.171, 7.913, 17.071], [2.727, 7.366, 19.929], [6.655, 9.351, 18.34], [5.122, 5.614, 21.939], [1.708, 9.056, 18.198], [7.931, 5.617, 21.893], [3.736, 5.35, 17.372], [7.899, 0.277, 17.717], [0.197, 3.867, 20.127], [9.636, 9.979, 17.719], [0.198, 7.367, 20.126], [10.375, 9.116, 21.939], [9.228, 7.366, 21.519], [6.023, 3.62, 15.95], [8.944, 4.704, 17.125], [2.653, 3.732, 17.832], [9.794, 8.7, 14.635], [0.984, 1.876, 11.846], [3.976, 3.864, 21.517], [7.977, 0.366, 19.935], [9.47, 2.589, 11.471], [7.933, 2.118, 21.894], [7.978, 7.365, 19.935], [0.141, 8.831, 16.534], [1.397, 5.558, 18.322], [6.564, 2.116, 20.419], [7.848, 10.149, 13.556], [6.952, 1.056, 16.007], [7.388, 7.534, 13.68], [2.726, 0.366, 19.93], [5.449, 0.366, 20.127], [9.229, 0.364, 21.518], [0.198, 0.366, 20.123], [1.312, 5.618, 20.413], [2.744, 7.16, 17.805], [5.123, 2.115, 21.944], [6.565, 9.116, 20.416], [5.106, 1.754, 16.099], [5.451, 7.365, 20.126], [9.227, 3.865, 21.521], [7.932, 9.118, 21.892], [0.11, 5.649, 16.497], [2.724, 3.866, 19.933], [10.374, 5.616, 21.942], [6.44, 3.239, 13.463], [5.039, 1.923, 14.02], [0.798, 8.219, 13.196], [3.753, 3.88, 12.909], [6.562, 10.423, 12.08], [7.513, 8.906, 15.911], [7.056, 8.453, 8.755], [1.556, 7.263, 16.201], [4.869, 7.106, 12.601], [5.447, 5.245, 16.622], [8.464, 6.339, 18.276], [3.385, 10.201, 14.11], [7.159, 2.148, 18.238], [8.274, 1.189, 14.533]]}, "structure_after_r2SCAN": {"cell_angstrom": [10.5, 10.5, 27.0], "elements": "O O O O O O O O O Si O O Si Si O Si Si Si O O O O O O O Si O O O O O Si O O O O O O O O O O Si Si Si O Si O O O Si O O O Si Si O O Si Si Si O Si O Si Si O O Si O Si Si O Hf O O O O O O O Hf Hf O O O Hf Hf O Hf O O O Hf Hf O Hf O O O Hf O O O O O O Hf O O O O Hf O O Hf O Hf Hf O O O O Hf O Hf O O O O O Hf O Hf Hf O Hf Hf O Hf O Hf O O Mg O Li O Mg O Li O O Mg Li Mg O Li", "tags": "10010001001010111010110111011000110111100011001000000010111011111011000022212112122111212112221111111212121121222111112212211211122222122122212211111111111111", "positions_angstrom": [[4.309, 2.98, 8.78], [7.977, 2.748, 6.683], [0.426, 9.484, 7.266], [4.789, 9.672, 12.737], [2.584, 2.646, 5.556], [4.185, 0.449, 6.017], [9.515, 9.741, 5.079], [1.557, 5.522, 9.64], [2.039, 4.202, 7.582], [7.746, 1.691, 7.879], [0.268, 10.463, 11.661], [6.371, 1.012, 7.422], [3.161, 1.768, 9.022], [0.568, 9.525, 5.639], [3.967, 1.971, 17.693], [5.06, 4.404, 9.156], [1.464, 5.431, 11.24], [9.56, 9.828, 8.053], [6.231, 9.483, 10.222], [1.297, 8.131, 5.142], [8.587, 6.419, 9.773], [4.085, 0.534, 9.511], [8.597, 4.931, 5.442], [9.024, 8.249, 11.627], [7.62, 2.29, 9.372], [3.549, 2.482, 13.789], [0.085, 3.268, 6.054], [8.581, 5.441, 12.094], [5.814, 5.117, 13.118], [8.351, 9.051, 7.298], [9.152, 0.88, 7.883], [5.559, 10.349, 6.675], [2.912, 5.846, 11.795], [0.346, 6.59, 11.545], [2.138, 6.81, 7.318], [2.093, 2.11, 10.172], [9.789, 9.237, 9.497], [6.849, 2.037, 11.914], [0.932, 4.047, 11.872], [9.245, 4.48, 8.026], [2.243, 1.184, 7.708], [7.773, 6.522, 7.393], [9.214, 6.658, 11.282], [3.91, 8.495, 12.063], [9.147, 3.828, 6.517], [1.614, 5.299, 5.259], [4.364, 5.136, 12.131], [8.038, 7.598, 5.056], [1.598, 0.23, 5.306], [6.657, 4.666, 8.653], [1.607, 3.85, 6.064], [4.051, 5.562, 8.576], [10.165, 6.702, 6.422], [6.602, 9.758, 5.535], [8.067, 1.885, 10.89], [1.216, 6.734, 5.982], [2.588, 1.386, 13.056], [3.816, 8.587, 10.408], [4.803, 9.594, 9.534], [2.69, 1.112, 6.139], [5.992, 6.701, 13.563], [3.08, 2.642, 15.349], [9.504, 9.695, 11.036], [2.561, 8.549, 12.928], [8.17, 8.776, 14.198], [8.066, 5.465, 8.573], [5.055, 4.621, 10.757], [8.317, 0.27, 10.839], [8.619, 6.443, 6.02], [5.19, 9.317, 7.907], [2.451, 5.576, 8.33], [8.099, 9.102, 5.686], [5.357, 3.726, 19.789], [3.887, 7.226, 21.176], [2.591, 1.98, 21.551], [10.364, 5.391, 14.295], [5.034, 8.976, 21.602], [1.034, 3.725, 16.193], [9.316, 1.729, 16.289], [7.886, 3.728, 19.599], [9.609, 7.187, 16.902], [6.473, 5.476, 20.08], [1.223, 1.979, 20.076], [4.09, -0.013, 15.896], [8.174, 3.267, 14.296], [1.446, 1.733, 17.746], [1.224, 8.978, 20.074], [9.616, 4.055, 13.151], [10.285, 1.976, 21.603], [2.755, 0.162, 17.435], [5.466, 6.769, 15.075], [2.592, 8.981, 21.549], [2.59, 5.482, 21.55], [3.887, 0.226, 21.179], [7.884, 3.132, 16.419], [0.194, 2.281, 13.748], [0.658, 1.844, 15.662], [6.496, 6.055, 17.604], [1.506, -0.029, 15.668], [4.227, 8.179, 17.152], [6.112, 7.817, 16.806], [2.637, 7.228, 19.592], [6.574, 9.271, 18.027], [5.032, 5.476, 21.601], [1.653, 8.922, 17.889], [7.841, 5.479, 21.555], [3.686, 5.227, 17.055], [7.875, 0.13, 17.365], [0.107, 3.729, 19.79], [9.647, 9.919, 17.377], [0.108, 7.228, 19.788], [10.285, 8.978, 21.602], [9.138, 7.228, 21.182], [5.996, 3.548, 15.686], [8.92, 4.659, 16.922], [2.624, 3.582, 17.456], [9.791, 8.597, 14.388], [0.976, 1.843, 11.812], [3.886, 3.725, 21.18], [7.887, 0.228, 19.597], [9.448, 2.565, 11.388], [7.843, 1.98, 21.556], [7.888, 7.227, 19.597], [0.158, 8.714, 16.266], [1.353, 5.43, 17.991], [6.474, 1.978, 20.081], [7.883, 10.09, 13.35], [7.002, 0.944, 15.667], [7.378, 7.479, 13.481], [2.637, 0.228, 19.593], [5.359, 0.228, 19.789], [9.14, 0.226, 21.18], [0.108, 0.228, 19.785], [1.222, 5.479, 20.076], [2.711, 7.022, 17.503], [5.034, 1.977, 21.606], [6.475, 8.977, 20.079], [5.196, 1.656, 16.088], [5.361, 7.227, 19.788], [9.137, 3.727, 21.183], [7.842, 8.98, 21.554], [0.084, 5.562, 16.246], [2.634, 3.728, 19.595], [10.284, 5.478, 21.604], [6.378, 3.182, 13.483], [5.011, 1.817, 13.96], [0.803, 7.881, 13.168], [3.725, 3.835, 12.938], [6.456, 10.437, 12.048], [7.518, 8.836, 15.699], [7.091, 8.442, 8.837], [1.544, 7.145, 15.885], [4.854, 7.077, 12.395], [5.371, 5.184, 16.274], [8.411, 6.257, 17.965], [3.227, 10.11, 14.076], [6.83, 1.97, 17.851], [8.282, 1.163, 14.29]]}, "run_times": ["melt and quench of 2 cells with the learned potential PET-MAD, 64 runs (158 atoms): 2,810 to 4,881 s each on 4 vCPUs (AMD EPYC, Intel Xeon).", "r²SCAN relaxation, 128 runs (158 atoms): 86 to 916 s each on 16 vCPUs (AMD EPYC, Intel Xeon).", "HSE06 single point, 4 runs (158 atoms): 367 to 1,049 s each on 16 vCPUs (AMD EPYC, Intel Xeon)."]}